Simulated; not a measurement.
{"formula": "CaLa3Sb4", "space_group": "Pm-3m", "property": "optical response and colour of a metal", "method": {"name": "r²SCAN+rVV10", "program": "dft", "known_error": "In our tests on 21 metals, its reflectance near 633 nm missed the measured one by 4 percentage points in the median, but by 19 to 28 in copper, TiN and AuAl₂, and in an earlier test by 38 in VN."}, "notes": ["The spectrum is that of independent particles, without local fields or spin–orbit coupling. The free electrons' damping isn't calculated, but taken as 0.1 eV. The transitions between bands are smeared by 0.1 eV, and their lifetimes, which would smooth peaks and dips, are left out.", "A reflectance is a flat surface's at normal incidence, and the colour is that of its mirror reflection in daylight. They and ε are means over polarisations. The film is free-standing and has that mean ε, and the sunlight is AM1.5G. The sphere is far smaller than the wavelength, and a value for a range is a mean over photon energy. The dip is the lowest clear local minimum from 390 to 750 nm, and its place is only rough.", "r²SCAN+rVV10 misplaces the f levels of La, so the transitions from or to them are unreliable.", "The lowest plasmon is taken as the first energy at which ε₁ rises through zero with an ε₂ under 2, or under 5 if that zero is sharp. The strongest peak of energy loss can lie far higher. Over 8 eV ε₁ often grazes zero, so the plasmon can be many eV wide, and another zero could have counted. Its energy hasn't been tested against measurement."], "values": {"unscreened_plasma_energy_of_free_electrons_eV": 2.67, "lowest_plasmon_eV": 13.65, "interband_onset_eV": null, "reflectance_percent": {"450 nm": 34, "550 nm": 30, "633 nm": 29, "650 nm": 30}, "permittivity_at_633_nm": {"ε1": 5.7, "ε2": 6.9}, "dip_in_reflectance": {"wavelength_nm": 600, "reflectance_percent": 29}, "interband_ε2": {"0.5 eV": 19, "0.75 eV": 14, "1 eV": 11, "1.25 eV": 7.9, "1.5 eV": 6.9, "2 eV": 6.7, "3 eV": 11, "5 eV": 8.3}, "colour_CIELAB": {"L*": 61, "a*": 2, "b*": -5, "C*": 6}, "sunlight_absorbed_by_an_opaque_piece_percent": 64, "daylight_through_a_10_nm_film_percent": 50, "absorption_of_a_small_sphere_in_water_um2_per_um3": {"400 to 700 nm": 12, "700 to 1350 nm": 9.8}, "mean_interband_ε2_from_800_to_2500_nm": 11}, "structure": {"cell": {"a": 6.499}, "sites": [["Ca", "1a", 0, 0, 0], ["La", "3c", 0, 0.5, 0.5], ["Sb", "1b", 0.5, 0.5, 0.5], ["Sb", "3d", 0.5, 0, 0]], "relaxed_in": "r²SCAN+rVV10", "starting_structure": "a calculated one from the Alexandria database"}, "ground_state": {"method": "r²SCAN+rVV10", "program": "dft", "energy_above_hull_meV_per_atom": 74, "magnetic_order": "none"}, "notes_on_the_results": {"notes": ["The mean ε₁ first rises through zero at 0.96 eV, but with an ε₂ of 12 that is too damped to count as a plasmon. The lowest zero that is sharp, or has little loss, is the plasmon at 13.65 eV.", "Up to 8 eV, the mean ε₂ of the transitions between bands has local peaks of 11 at 3.0 eV, 9.4 at 5.2 eV and 8.8 at 6.2 eV. It is already over 1 at 0.3 eV, the lowest energy that is looked at, so no onset is given. A clear window, in which it stays under 1 just above the plasmon, is looked for only where the plasmon lies under 5 eV.", "Between 0.5 and 5 eV, a small sphere of it in water absorbs with its most prominent peak at 4.68 eV, where its cross-section for each volume is 50 μm² per μm³ and ε is 1.2 + 6.8i. The sphere's plasmon needs ε₁ near −3.5 and a small ε₂."]}, "run_times": {"this_property": ["r²SCAN+rVV10 single point with independent-particle optics (8 atoms, 256 k-points, 167 bands, k·p interpolation between the k-points): 62 s on 4 vCPUs (AMD EPYC)."]}}